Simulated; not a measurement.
{"formula": "CaFe2Ti2(PO4)6", "space_group": "R3", "property": "surface energy and band edges", "of": {"face": "(1 1 -2 0)", "terminations": ["O, with 2 O at 0.11 Å, O at 0.26 Å, P at 1.00 Å and P2O2 at 1.52 Å beneath it as cut", "O, with 3 O at 0.12 Å, P at 0.91 Å and P2O2 at 1.50 Å beneath it as cut"]}, "method": {"name": "r²SCAN on a slab, with HSE06 for the band edges that are marked so", "program": "dft"}, "notes": ["The cut isn't flat, but goes round some atoms.", "The slab's two sides differ, so its energy and stress are their means, and any pair of numbers is in the order of the terminations.", "In r²SCAN+U (U = 2.5 eV on Fe and 1.4 eV on Ti) the crystal has a gap of 0.49 eV. Here it's relaxed and cut without the U, which our slabs keep only for closed shells, or for magnets with a clear gap. The slab's d or f electrons may still have settled in other orbitals than the crystal's, which isn't checked directly.", "The slab is bare and stoichiometric. A learned potential (PET-OMat) chose its cut and starting positions, from which r²SCAN relaxed it, with its middle held.", "The remaining notes are on the crystal's structure and ground state.", "r²SCAN can choose the wrong magnetic order, or give one to a crystal that really has none."], "caution": "Some of these results are doubtful; see the notes after them.", "structure": {"cell": {"a": 8.219, "c": 22.167}, "sites": [["Ca", "3a", 0, 0, -0.0001], ["Fe", "3a", 0, 0, 0.1479], ["Fe", "3a", 0, 0, 0.6478], ["Ti", "3a", 0, 0, 0.3534], ["Ti", "3a", 0, 0, 0.8535], ["P", "9b", 0.0039, 0.2835, 0.7467], ["P", "9b", 0.0403, 0.661, 0.9181], ["O", "9b", 0.0261, 0.8125, 0.1921], ["O", "9b", -0.0333, 0.8005, 0.9131], ["O", "9b", 0.0859, 0.2135, 0.6957], ["O", "9b", 0.086, 0.2269, 0.3994], ["O", "9b", 0.1443, 0.4757, 0.4734], ["O", "9b", 0.1876, 0.7402, 0.9685], ["O", "9b", 0.206, 0.7499, 0.2666], ["O", "9b", 0.1454, 0.4924, 0.7495]], "relaxed_in": "r²SCAN", "starting_structure": "a calculated one from the Materials Project", "slab": {"atoms": 175, "thickness_A": 20.5, "surface_cell": {"a": 8.78, "b": 12.03, "gamma": 84.8}}}, "values": {"mean_surface_energy_J_per_m2": null, "ionisation_energy_eV": null, "electron_affinity_eV": null}, "ground_state": {"method": "r²SCAN", "program": "dft", "energy_above_hull_meV_per_atom": 34, "magnetic_order": "ferromagnetic"}, "notes_on_the_results": {"notes": ["The slab, or the cell that it's set against, may not have kept the crystal's state of spins and orbitals, since the slab has under a quarter of that cell's gap. So its figures are unreliable, and none is given as a value.", "The cut breaks 3.8 Fe–O (1.85 to 2.07 Å), 3.8 Ti–O (1.87 to 2.02 Å) and 1.9 Ca–O (2.37 to 2.45 Å) bonds per nm², besides 1.9 Ca–O (3.27 to 3.29 Å) contacts, for the two new faces together.", "The remaining notes are on the crystal's structure and ground state.", "The crystal's relaxation moved far from the starting structure.", "Without a U, the gap in r²SCAN of a compound with moments on an open d shell can be several times too narrow."], "on_the_method": {"known_error": "None applies, since it gives no value."}}, "run_times": {"this_property": ["The learned potential PET-OMat, first guess at the structure, which DFT may not use (35 atoms): 12 s on 4 vCPUs (Intel Xeon).", "The learned potential PET-OMat, screening and relaxations of candidate slabs, 7 runs: from 11 s (at most 96 atoms) to 26 min (at most 200 atoms, 12 faces) on 16 vCPUs (AMD EPYC), summing to 46 min.", "r²SCAN single point, 26 runs (spin-polarised): from 18 s (35 atoms, 36 k-points) to 38 min (105 atoms, 49 k-points, cell with vacuum) on 16 vCPUs, summing to 4.3 h.", "r²SCAN single point, 3 runs (175 atoms, 35 k-points, spin-polarised, cell with vacuum): 23 to 53 min each on 32 vCPUs (Intel Xeon), summing to 2.0 h.", "r²SCAN relaxation in a fixed cell, 10 runs (spin-polarised, cell with vacuum): from 82 s (70 atoms, 4 k-points, 8 steps) to 46 min (105 atoms, 25 k-points, 17 steps) on 16 vCPUs (Intel Xeon), summing to 2.1 h.", "r²SCAN relaxation in a fixed cell (175 atoms, 15 k-points, spin-polarised, cell with vacuum, 13 steps): 41 min on 32 vCPUs (Intel Xeon).", "r²SCAN single point with band energies, 3 runs (105 atoms, bands at 20 k-points, spin-polarised, cell with vacuum): from 11 min (16 k-points) to 39 min (49 k-points) on 16 vCPUs (Intel Xeon), summing to 80 min.", "r²SCAN single point with band energies (35 atoms, 16 k-points, bands at 1 k-point, spin-polarised): 38 s on 4 vCPUs (Intel Xeon).", "r²SCAN single point with band energies (175 atoms, 35 k-points, bands at 17 k-points, spin-polarised, cell with vacuum): 32 min on 32 vCPUs (Intel Xeon).", "HSE06 single point with band energies (35 atoms, 16 k-points, bands at 2 k-points, spin-polarised): 92 s on 16 vCPUs (Intel Xeon).", "HSE06 single point, 3 runs (spin-polarised, cell with vacuum): from 7.2 min (70 atoms, 4 k-points) to 29 min (105 atoms, 6 k-points) on 16 vCPUs (Intel Xeon), summing to 58 min.", "HSE06 single point, unfinished (70 atoms, 9 k-points, spin-polarised, cell with vacuum): 5.0 h on 32 vCPUs (Intel Xeon).", "Together these used 415 vCPU-hours.", "These runs were for 5 cuts of its faces together."]}}